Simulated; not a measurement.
{"material": "amorphous SiO₂/largely crystalline HfO₂ with an oxide layer of 75% Sn and 25% Mo", "family": "dipole layers between amorphous silica and largely crystalline hafnia", "design": {"dopant": "Sn", "codopant": "Mo", "share": 25}, "added_cations_1e14_per_cm2": {"Mo": 1.81, "Sn": 5.44}, "method": "Learned potentials made this structure. NEP89 quenched the two films, and PET-MAD relaxed them, and then, with every mass set to 25 u, melted the middle of the stack at 5000 K, held it at 3200 K for 4.5 ps, cooled it to 1400 K in 9 ps and then to 100 K, and relaxed it. r²SCAN at 500 eV (PAW, Γ point, dipole correction) then relaxed it for up to 12 steps, towards 0.12 eV/Å. Atoms tagged 0 stayed where the potentials put them, and those tagged 2 moved as one body. The undoped stacks' and crystalline oxides' values were calculated beforehand in the DFT code, with the same PAW files. A threshold shift is the vacuum step of a blank, which is the same stack with a layer of HfO₂, less this stack's.", "check_against_measurements": "This method missed its check: for six elements, differences between mean shifts were 0.32 V off, where 0.25 was allowed and predicting no change gives 0.44. That supports a large change's direction, and not its size. The other quantities are unchecked. No measured shift was compared for Mo. No measured shift was compared for Sn.", "limits": "There is no silicon channel, gate metal or fixed charge, and the layer was put at the interface by hand. The potentials have no explicit long-range electrostatics. PET-MAD's energies favour large dipoles more than r²SCAN's do, so it probably exaggerates differences between layers. The slab's free faces can set its gap. The melt's height is fixed by an assumed volume for each oxide, which the added thickness mostly repeats.", "note": "This is one small glass. Its step scatters from glass to glass by 0.6 to 1.2 V, depending on the layer, so only the mean of many is a prediction. A state's shares are as the DFT code divides it among the atoms, and another division would give other shares.", "zero_of_the_shifts": "The blank only adds HfO₂ to HfO₂, which should shift nothing, yet its vacuum step lies 0.26 ± 0.05 V from that of the stack with no layer, for an unknown cause. So the zero of these shifts is unsure by about that much, and those from the blank were mostly more negative than the measured ones. This layer's mean shift is negative from the blank and positive from the stack with no layer, so the calculation doesn't show which way it moves a threshold.", "threshold_shift_of_all_cells_V": {"mean": -0.128, "standard_error": 0.074, "cells": 120, "mean_from_the_stack_with_no_layer": 0.146}, "r2SCAN": {"vacuum_step_hafnia_less_silica_eV": -2.64, "slab_gap_eV": 2.475, "highest_filled_state_shares": {"Si": 0.03, "O": 0.97, "Hf": 0.0, "Mo": 0.0, "Sn": 0.0}, "lowest_empty_state_shares": {"Si": 0.0, "O": 0.46, "Hf": 0.02, "Mo": 0.37, "Sn": 0.14}, "threshold_shift_V": 1.096, "largest_force_left_eV_per_angstrom": 0.107, "dopants": {"Mo": {"effective_coordination_number": 3.83, "oxygen_bond_angstrom": 1.776, "share_of_its_oxygens_on_Si": 0.0, "share_of_its_oxygens_on_Hf": 0.44}, "Sn": {"effective_coordination_number": 5.01, "oxygen_bond_angstrom": 2.033, "share_of_its_oxygens_on_Si": 0.26, "share_of_its_oxygens_on_Hf": 0.52}}, "Si_O_Si_bridges": 45, "oxygens_on_one_Si": 6, "O_O_bonds": 0}, "structure_from_the_learned_potentials": {"cell_angstrom": [10.5, 10.5, 30.0], "elements": "Si O Si Si Si O O O O Si O O Si O O O O O Si O O Si O O Si Si O Si O Si O O O O Si O O Si O Si O O O Si Si O Si Si Si O Si O O O Si O O O O O O O O Si O O O O O Si O O Hf O Hf O O O O O O Hf O O O Hf Hf O Hf O O Hf Hf Hf O O Hf O Hf O O Hf Hf Hf O Hf O O O Hf O O Hf Hf Hf O O O O O O Hf O O Hf O O O O O O O O O O Hf O O Hf Hf O O O O O O O Mo O O O O O O Sn O Sn Sn O O O O Sn O Sn O O Mo Sn O", "tags": "00001001110001000001110011011001110110111000011011000011100110111100100022121212221221212222211121112112212222112212212112211122222111111211111111111111111111111111111111", "positions_angstrom": [[8.664, 9.329, 6.445], [10.185, 8.838, 6.384], [7.684, 6.596, 6.298], [7.259, 2.282, 8.724], [7.827, 8.523, 11.857], [2.057, 10.131, 6.366], [5.978, 1.662, 7.93], [2.684, 5.223, 11.243], [4.208, 0.001, 12.499], [2.892, 2.378, 9.308], [9.453, 3.037, 5.451], [3.985, 9.291, 7.841], [4.941, 5.082, 6.471], [0.428, 0.433, 10.289], [10.035, 4.465, 7.7], [1.264, 8.725, 8.43], [8.048, 9.364, 7.965], [1.68, 3.224, 8.497], [7.469, 8.053, 8.765], [7.492, 1.503, 10.15], [3.662, 7.325, 9.813], [1.116, 9.925, 13.937], [6.226, 5.941, 5.955], [8.746, 0.332, 5.835], [5.314, 4.443, 9.416], [3.872, 6.339, 11.109], [8.416, 2.32, 7.609], [7.952, 1.192, 11.702], [4.18, 3.296, 9.487], [5.539, 1.998, 6.384], [4.389, 0.881, 6.114], [0.446, 5.949, 12.379], [0.216, 8.18, 10.721], [9.398, 1.876, 11.894], [3.386, 0.126, 7.156], [1.051, 3.108, 11.638], [0.361, 5.003, 10.064], [2.026, 5.938, 6.319], [8.148, 10.104, 11.868], [3.624, 0.035, 11.003], [6.785, 3.779, 9.219], [6.88, 1.986, 5.462], [7.811, 8.13, 5.697], [4.512, 8.522, 9.142], [0.859, 4.606, 8.614], [4.88, 7.777, 15.156], [0.456, 1.52, 11.622], [1.22, 8.806, 6.808], [1.143, 4.763, 11.464], [5.191, 5.425, 10.705], [9.922, 4.499, 6.071], [8.8, 5.603, 5.676], [1.813, 5.718, 7.92], [5.887, 7.891, 8.624], [0.048, 7.539, 12.224], [10.25, 6.45, 15.325], [6.483, 8.239, 12.65], [4.932, 5.23, 8.075], [3.539, 5.602, 5.853], [2.969, 1.533, 10.749], [1.084, 0.661, 12.853], [0.9, 5.006, 5.555], [4.822, 9.803, 10.143], [1.026, 9.374, 9.969], [7.843, 8.042, 10.308], [8.986, 7.68, 12.606], [4.967, 3.49, 6.16], [1.839, 7.519, 6.066], [2.671, 9.761, 14.502], [8.409, 1.913, 6.038], [7.998, 6.759, 7.913], [3.024, 1.074, 8.399], [6.251, 5.188, 23.023], [7.363, 3.438, 22.732], [4.797, 10.486, 20.37], [10.084, 10.436, 22.535], [3.433, 1.533, 20.055], [7.693, 1.689, 24.546], [8.559, 3.285, 19.037], [4.884, 1.686, 24.498], [10.083, 3.431, 22.531], [3.587, 10.435, 24.122], [1.624, 4.866, 16.967], [2.115, 10.435, 22.73], [7.364, 10.44, 22.733], [1.993, 8.496, 18.685], [0.999, 1.685, 23.012], [6.054, 5.132, 20.853], [1.001, 8.685, 23.014], [2.443, 8.686, 24.544], [2.442, 1.688, 24.538], [8.839, 3.436, 24.12], [1.001, 5.184, 23.013], [9.985, 3.561, 20.443], [8.183, 1.115, 16.105], [2.594, 1.111, 17.048], [6.252, 8.69, 23.021], [3.382, 6.731, 18.339], [9.969, 6.972, 20.487], [8.774, 5.256, 20.677], [4.835, 10.438, 22.539], [4.736, 6.983, 20.309], [2.117, 5.132, 19.066], [8.838, 10.438, 24.121], [7.695, 5.187, 24.549], [1.837, 1.75, 18.674], [10.137, 1.686, 24.491], [4.885, 5.187, 24.497], [2.113, 6.935, 22.731], [6.249, 1.689, 23.022], [0.332, 1.68, 20.797], [1.276, 10.351, 19.125], [3.587, 6.935, 24.123], [3.585, 3.435, 24.122], [10.137, 10.242, 20.408], [10.082, 6.934, 22.531], [4.885, 8.685, 24.494], [3.554, 8.728, 20.072], [2.442, 5.185, 24.543], [0.026, 10.208, 15.072], [5.881, 1.738, 20.905], [8.841, 6.936, 24.122], [7.695, 8.692, 24.548], [0.879, 3.528, 19.004], [4.754, 3.382, 20.317], [3.564, 5.19, 20.461], [4.834, 6.936, 22.538], [10.137, 5.184, 24.488], [4.834, 3.436, 22.539], [2.114, 3.437, 22.726], [10.137, 8.681, 24.49], [8.847, 10.35, 18.867], [0.822, 8.582, 20.832], [6.017, 8.671, 20.897], [10.331, 1.63, 17.507], [7.388, 8.845, 19.135], [0.811, 5.181, 20.883], [7.363, 6.939, 22.738], [8.791, 2.992, 17.0], [7.448, 5.246, 19.162], [5.913, 10.187, 18.798], [8.752, 8.701, 20.741], [8.138, 8.72, 16.941], [0.878, 6.77, 18.945], [4.707, 1.944, 15.714], [1.844, 4.484, 14.168], [3.411, 8.878, 17.115], [3.822, 7.011, 16.349], [6.173, 6.962, 18.91], [0.905, 8.485, 13.215], [0.266, 8.624, 17.386], [3.918, 7.225, 12.456], [6.991, 1.716, 12.946], [8.672, 7.059, 18.904], [4.767, 8.805, 13.337], [4.606, 5.356, 16.358], [3.765, 0.066, 15.934], [9.621, 10.304, 16.851], [2.434, 9.472, 10.739], [5.974, 3.803, 18.682], [8.491, 5.184, 17.278], [5.489, 10.194, 14.892], [5.0, 3.501, 16.958], [10.041, 3.616, 15.521], [9.336, 7.109, 16.978], [2.385, 6.831, 15.499], [3.468, 3.475, 18.413], [0.781, 4.914, 15.414], [6.604, 1.45, 14.878], [6.868, 3.209, 16.044]]}, "structure_after_r2SCAN": {"cell_angstrom": [10.5, 10.5, 30.0], "elements": "Si O Si Si Si O O O O Si O O Si O O O O O Si O O Si O O Si Si O Si O Si O O O O Si O O Si O Si O O O Si Si O Si Si Si O Si O O O Si O O O O O O O O Si O O O O O Si O O Hf O Hf O O O O O O Hf O O O Hf Hf O Hf O O Hf Hf Hf O O Hf O Hf O O Hf Hf Hf O Hf O O O Hf O O Hf Hf Hf O O O O O O Hf O O Hf O O O O O O O O O O Hf O O Hf Hf O O O O O O O Mo O O O O O O Sn O Sn Sn O O O O Sn O Sn O O Mo Sn O", "tags": "00001001110001000001110011011001110110111000011011000011100110111100100022121212221221212222211121112112212222112212212112211122222111111211111111111111111111111111111111", "positions_angstrom": [[8.664, 9.329, 6.445], [10.185, 8.838, 6.384], [7.684, 6.596, 6.298], [7.259, 2.282, 8.724], [7.816, 8.464, 11.834], [2.057, 10.131, 6.366], [5.978, 1.662, 7.93], [2.659, 5.17, 11.179], [4.239, 0.002, 12.478], [2.893, 2.38, 9.294], [9.453, 3.037, 5.451], [3.985, 9.291, 7.841], [4.941, 5.082, 6.471], [0.401, 0.377, 10.262], [10.035, 4.465, 7.7], [1.264, 8.725, 8.43], [8.048, 9.364, 7.965], [1.68, 3.224, 8.497], [7.469, 8.053, 8.765], [7.549, 1.457, 10.098], [3.651, 7.319, 9.796], [1.157, 9.803, 13.801], [6.226, 5.941, 5.955], [8.746, 0.332, 5.835], [5.32, 4.425, 9.4], [3.843, 6.287, 11.053], [8.416, 2.32, 7.609], [7.961, 1.124, 11.636], [4.198, 3.271, 9.467], [5.539, 1.998, 6.384], [4.389, 0.881, 6.114], [0.406, 5.855, 12.36], [0.22, 8.105, 10.676], [9.403, 1.782, 11.93], [3.386, 0.126, 7.156], [1.023, 3.034, 11.57], [0.334, 4.97, 10.061], [2.026, 5.938, 6.319], [8.134, 10.043, 11.854], [3.615, 0.04, 10.992], [6.798, 3.768, 9.242], [6.88, 1.986, 5.462], [7.811, 8.13, 5.697], [4.512, 8.522, 9.142], [0.859, 4.606, 8.614], [4.868, 7.619, 15.021], [0.454, 1.45, 11.584], [1.22, 8.806, 6.808], [1.133, 4.686, 11.44], [5.178, 5.398, 10.693], [9.922, 4.499, 6.071], [8.8, 5.603, 5.676], [1.813, 5.718, 7.92], [5.887, 7.891, 8.624], [0.028, 7.446, 12.159], [10.2, 6.258, 15.056], [6.464, 8.184, 12.616], [4.932, 5.23, 8.075], [3.539, 5.602, 5.853], [2.972, 1.532, 10.738], [1.142, 0.583, 12.782], [0.9, 5.006, 5.555], [4.815, 9.79, 10.152], [1.025, 9.33, 9.96], [7.864, 7.984, 10.298], [8.982, 7.632, 12.588], [4.967, 3.49, 6.16], [1.839, 7.519, 6.066], [2.714, 9.573, 14.346], [8.409, 1.913, 6.038], [7.998, 6.759, 7.913], [3.024, 1.074, 8.399], [6.108, 4.926, 22.657], [7.219, 3.176, 22.366], [4.63, 10.232, 20.017], [9.94, 10.173, 22.169], [3.291, 1.288, 19.726], [7.55, 1.427, 24.18], [8.406, 3.066, 18.674], [4.741, 1.423, 24.132], [9.94, 3.169, 22.165], [3.443, 10.173, 23.756], [1.581, 4.653, 16.647], [1.971, 10.172, 22.364], [7.221, 10.178, 22.367], [1.837, 8.25, 18.417], [0.856, 1.423, 22.646], [5.928, 4.904, 20.5], [0.858, 8.423, 22.648], [2.299, 8.424, 24.178], [2.298, 1.426, 24.172], [8.695, 3.173, 23.754], [0.857, 4.922, 22.647], [9.83, 3.319, 20.08], [8.112, 0.933, 15.785], [2.492, 0.934, 16.755], [6.108, 8.427, 22.655], [3.263, 6.49, 18.087], [9.814, 6.725, 20.123], [8.632, 5.019, 20.316], [4.692, 10.176, 22.173], [4.594, 6.72, 19.957], [1.991, 4.881, 18.757], [8.695, 10.175, 23.756], [7.552, 4.924, 24.183], [1.656, 1.524, 18.348], [9.993, 1.424, 24.125], [4.742, 4.925, 24.131], [1.97, 6.673, 22.365], [6.105, 1.426, 22.656], [0.186, 1.439, 20.428], [1.148, 10.114, 18.803], [3.444, 6.672, 23.757], [3.441, 3.173, 23.756], [9.986, 10.001, 20.044], [9.938, 6.672, 22.165], [4.741, 8.423, 24.128], [3.402, 8.477, 19.806], [2.298, 4.923, 24.177], [0.045, 10.079, 14.908], [5.753, 1.468, 20.542], [8.697, 6.674, 23.756], [7.551, 8.43, 24.182], [0.708, 3.32, 18.636], [4.606, 3.113, 19.978], [3.428, 4.922, 20.165], [4.69, 6.674, 22.172], [9.993, 4.921, 24.122], [4.69, 3.173, 22.173], [1.97, 3.175, 22.36], [9.993, 8.418, 24.124], [8.66, 10.135, 18.539], [0.675, 8.328, 20.465], [5.895, 8.425, 20.523], [10.214, 1.394, 17.241], [7.222, 8.606, 18.781], [0.662, 4.921, 20.539], [7.22, 6.677, 22.372], [8.728, 2.795, 16.655], [7.304, 5.004, 18.808], [5.701, 9.918, 18.402], [8.611, 8.454, 20.385], [7.996, 8.501, 16.582], [0.741, 6.5, 18.614], [4.572, 1.778, 15.409], [1.848, 4.276, 13.874], [3.296, 8.667, 16.925], [3.762, 6.816, 16.116], [6.012, 6.72, 18.532], [0.935, 8.359, 13.122], [0.087, 8.39, 17.147], [3.872, 7.14, 12.418], [6.907, 1.668, 12.778], [8.504, 6.832, 18.551], [4.709, 8.73, 13.225], [4.503, 5.144, 16.068], [3.761, -0.144, 15.817], [9.477, 10.083, 16.562], [2.425, 9.464, 10.751], [5.824, 3.572, 18.372], [8.382, 4.97, 16.934], [5.505, 9.997, 14.834], [4.863, 3.305, 16.654], [10.029, 3.426, 15.218], [9.192, 6.891, 16.632], [2.347, 6.66, 15.221], [3.336, 3.243, 18.112], [0.76, 4.733, 15.094], [6.482, 1.294, 14.646], [6.763, 3.009, 15.806]]}, "run_times": ["melt and quench of 2 cells with the learned potential PET-MAD, 64 runs (170 atoms): 3,435 to 5,877 s each on 4 vCPUs (AMD EPYC, Intel Xeon).", "r²SCAN relaxation, 128 runs (170 atoms): 149 to 1,060 s each on 16 vCPUs (AMD EPYC, Intel Xeon).", "HSE06 single point, 3 runs (170 atoms): 478 to 799 s each on 16 vCPUs (AMD EPYC, Intel Xeon)."]}